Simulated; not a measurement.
{"formula": "Y4Cu3Au", "space_group": "Pmm2", "property": "Mössbauer parameters", "of": {"nucleus": "197Au"}, "method": {"name": "r²SCAN", "program": "dft", "known_error": "Those of linear gold(I) were 11 to 38% too small, and those of square-planar gold(III) up to 1.9 mm/s off, most of all where the measured one is near zero."}, "notes": ["Spin–orbit coupling is left out, which can move the gradients at and beside Au. In our tests it moved some heavy elements' by next to nothing, and Bi's in Bi₂Se₃ by over half.", "Where the asymmetry is near 1, the signs and Vzz's axis say little.", "The line was fitted to shifts from −1.47 to +2.45 mm/s, so one outside that range may be further off."], "values": {"sites": {"Au": {"isomer_shift_mm_per_s": null, "quadrupole_splitting_mm_per_s": 2.73, "Vzz_1e21_V_per_m2": 22.8, "asymmetry": 0.91, "Vzz_axis": "along a"}}}, "structure": {"cell": {"a": 3.768, "b": 4.529, "c": 10.402}, "sites": [["Y", "1a", 0, 0, 0], ["Y", "1b", 0, 0.5, 0.2858], ["Y", "1c", 0.5, 0, 0.5042], ["Y", "1d", 0.5, 0.5, 0.7739], ["Cu", "1a", 0, 0, 0.7105], ["Cu", "1b", 0, 0.5, 0.5704], ["Cu", "1c", 0.5, 0, 0.2204], ["Au", "1d", 0.5, 0.5, 0.0636]], "relaxed_in": "r²SCAN", "starting_structure": "a calculated one from the Alexandria database"}, "ground_state": {"method": "r²SCAN", "program": "dft", "energy_above_hull_meV_per_atom": 11, "magnetic_order": "none"}, "notes_on_the_results": {"notes": ["The parameters are for atoms at rest. Velocities are for the γ ray of 77.3 keV. The splitting has the sign of eQVzz, for the ground level's tabulated quadrupole moment Q of +547 mb (Stone, IAEA, INDC(NDS)-0833, 2021).", "At Au the isomer shift comes out as +6.98 mm/s.", "By Löwdin's projections in the DFT code, Au's d orbitals hold 9.56 electrons, and dxy + dx²−y² − (dxz + dyz)/2 − dz² is −0.02, with z along the axis of Vzz. These counts move charge from anions to cations, so they compare only between sites with like neighbours, and to about 0.03 electron. A positive imbalance makes Vzz more positive, but uneven p orbitals, which aren't counted, often outweigh it.", "The isomer shift is against a source in Pt, from the density at the nucleus by a straight line that is fitted to the measured shifts of 12 sites. It misses those by nearly a fifth of their range, so the shift isn't given as a value."]}, "run_times": {"this_property": ["r²SCAN single point with electric field gradients (8 atoms, 2,112 k-points): 4.4 min on 4 vCPUs (Intel Xeon).", "r²SCAN single point with electric field gradients on a coarser k-mesh as a check (8 atoms, 1,080 k-points): 61 s on 4 vCPUs (Intel Xeon).", "r²SCAN single point (8 atoms, 504 k-points): 51 s on 4 vCPUs (AMD EPYC).", "Together these used 25 vCPU-minutes."]}}